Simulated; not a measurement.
{"formula": "CuMg14AlO16", "space_group": "Pmmm", "property": "relaxed structure and formation energy", "method": {"name": "r²SCAN", "program": "dft", "known_error": "On oxides and halides in our tests, it missed measured formation enthalpies by 0.07 eV per atom and volumes by 1% on average. Its competing phases and elements may have used one too. Put on one zero, their energies agreed within 0.13 meV per atom in nine of ten, but about one magnetic run in fifty ended in another state."}, "notes": ["A learned potential took the relaxation's first steps, and DFT finished it. No distortion of lower symmetry was looked for, except any that an order of spins or orbitals brings, so the crystal may be unstable against one.", "The hull is built from a list of measured and predicted phases of these elements, in the same method. Most of those were relaxed by a learned potential and then loosely by DFT, which in a few left the potential's cell as it was.", "In our tests the cohesive energies of 22 transition metals missed by 0.4 eV per atom on average, and a compound carries its elements' errors in proportion.", "A label such as Mg1 counts that element's sites, in the structure's order.", "The formation energy is relative to fcc Cu, hcp Mg, fcc Al and O₂ molecules.", "The relaxed crystal is itself among the listed phases, one from the Materials Project.", "r²SCAN binds monovalent Cu in oxides too weakly against divalent Cu and the metal, by about 0.1 eV for each Cu atom in our test against measurement. So it makes Cu₂O unstable against CuO and Cu, though the real one is stable.", "r²SCAN puts Cu's and Ag's filled d levels too high, so such a compound's gap is typically 0.8 to 1.5 eV too narrow, and can close."], "caution": "Some of these results are doubtful; see the notes after them.", "values": {"formation_energy_eV_per_atom": -2.833, "energy_above_hull_meV_per_atom": 55, "cohesive_energy_eV_per_atom": 5.24, "band_gap_eV": 1.24, "density_g_per_cm3": 3.84, "volume_Å3_per_atom": 9.29, "magnetic_order": "none", "dimensions_of_bonding": 3, "is_polar": false, "nearest_neighbours_Å": {"Al–O": 1.83, "Mg–O": 2.0, "Cu–O": 2.09}, "neighbours": {"Cu": "6 O (2 at 2.09, 2 at 2.20 and 2 at 2.41 Å) [CuO₆ octahedron, uneven bonds]", "Mg1, Mg3, Mg4, Mg5, Mg6 and Mg7": "6 O at 2.00 to 2.17 Å [MgO₆ octahedron, angles 79 to 102°]", "Mg2": "6 O (2 at 2.07, 2 at 2.09 and 2 at 2.21 Å) [MgO₆ octahedron]", "Al": "6 O (2 at 1.83, 2 at 1.99 and 2 at 2.09 Å) [AlO₆ octahedron, uneven bonds]", "O1": "4 Mg (2 at 2.07 and 2 at 2.08 Å) and 2 Cu at 2.09 Å", "O2": "2 Al at 2.09 Å and 4 Mg (2 at 2.10 and 2 at 2.16 Å)", "O3, O4, O8 and O9": "6 Mg at 2.07 to 2.17 Å", "O5": "5 Mg (1 at 2.00, 2 at 2.08 and 2 at 2.09 Å) and 1 Cu at 2.20 Å", "O6": "1 Al at 1.99 Å and 5 Mg (2 at 2.09, 2 at 2.16 and 1 at 2.21 Å)", "O7": "1 Al at 1.83 Å, 4 Mg at 2.11 Å and 1 Cu at 2.41 Å"}, "shortest_distances_of_other_pairs_Å": {"Mg–Mg": 2.93, "Cu–Mg": 2.94, "Mg–Al": 2.96}, "lowest_mixture_of_other_formulas": [{"formula": "MgO", "space_group": "Fm-3m", "share_of_atoms": 0.844, "formation_energy_eV_per_atom": -2.973, "structure_is_from": "the Materials Project"}, {"formula": "MgAl2O4", "space_group": "Fd-3m", "share_of_atoms": 0.109, "formation_energy_eV_per_atom": -3.254, "structure_is_from": "the Materials Project"}, {"formula": "CuO", "space_group": "C2/c", "share_of_atoms": 0.031, "formation_energy_eV_per_atom": -0.771, "structure_is_from": "the Materials Project"}, {"formula": "Cu", "share_of_atoms": 0.016}], "energy_above_that_mixture_meV_per_atom": 55}, "structure": {"cell": {"a": 4.176, "b": 8.404, "c": 8.468}, "sites": [["Cu", "1a", 0, 0, 0], ["Mg", "1e", 0, 0.5, 0], ["Mg", "1g", 0, 0.5, 0.5], ["Mg", "2o", 0.5, 0.2472, 0], ["Mg", "2p", 0.5, 0.2499, 0.5], ["Mg", "2s", 0.5, 0, 0.2447], ["Mg", "2t", 0.5, 0.5, 0.248], ["Mg", "4u", 0, 0.2477, 0.2453], ["Al", "1c", 0, 0, 0.5], ["O", "1b", 0.5, 0, 0], ["O", "1d", 0.5, 0, 0.5], ["O", "1f", 0.5, 0.5, 0], ["O", "1h", 0.5, 0.5, 0.5], ["O", "2m", 0, 0.262, 0], ["O", "2n", 0, 0.237, 0.5], ["O", "2q", 0, 0, 0.2844], ["O", "2r", 0, 0.5, 0.2558], ["O", "4v", 0.5, 0.2486, 0.2507]], "relaxed_in": "r²SCAN", "before_relaxation": {"source": "a calculated one from the Materials Project", "space_group": "Pmmm", "cell": {"a": 4.227, "b": 8.506, "c": 8.568}, "sites": [["Cu", "1a", 0, 0, 0], ["Mg", "1e", 0, 0.5, 0], ["Mg", "1g", 0, 0.5, 0.5], ["Mg", "2o", 0.5, 0.2473, 0], ["Mg", "2p", 0.5, 0.2498, 0.5], ["Mg", "2s", 0.5, 0, 0.2448], ["Mg", "2t", 0.5, 0.5, 0.2476], ["Mg", "4u", 0, 0.2479, 0.2452], ["Al", "1c", 0, 0, 0.5], ["O", "1b", 0.5, 0, 0], ["O", "1d", 0.5, 0, 0.5], ["O", "1f", 0.5, 0.5, 0], ["O", "1h", 0.5, 0.5, 0.5], ["O", "2m", 0, 0.2621, 0], ["O", "2n", 0, 0.237, 0.5], ["O", "2q", 0, 0, 0.2851], ["O", "2r", 0, 0.5, 0.2558], ["O", "4v", 0.5, 0.2488, 0.2507]]}}, "notes_on_the_results": {"notes": ["Through its 6 O, Cu shares edges with 12 Mg, and corners with 2 Cu (Cu–O–Cu 180°), 2 Mg and 2 Al. Through its 6 O, each Mg shares edges with 0 to 2 Cu, 8 to 12 Mg and 0 to 2 Al, and corners with 0 to 2 Cu, 4 to 6 Mg (Mg–O–Mg 162 to 180°) and 0 to 2 Al. Through its 6 O, Al shares edges with 12 Mg, and corners with 2 Cu, 2 Mg and 2 Al (Al–O–Al 180°).", "Learned potentials relaxed some other structures of this formula and put them higher, and DFT didn't calculate them, so one may still be lower. The nearest is in space group P4/mmm, and is estimated to lie about 15 meV per atom higher.", "No lower state came from starting with parallel or opposed spins.", "Whether the band gap is direct is left open, since the calculated cell is nearly 16 copies of a smaller one, whose bands it folds together."]}, "run_times": {"relaxation_and_ground_state": ["The learned potential PET-MAD, first guess at the structure, which DFT may not use (32 atoms): 13 s on 4 vCPUs (AMD EPYC).", "r²SCAN single point, 3 runs (32 atoms): from 12 s (54 k-points, light settings) to 24 s (32 k-points, spin-polarised) on 4 vCPUs (AMD EPYC), summing to 49 s.", "r²SCAN single point, 2 runs: 13 s (64 atoms, 3×3×3 k-mesh, spin-polarised, light settings) and 13 s (32 atoms, 160 k-points) on 16 vCPUs (AMD EPYC).", "r²SCAN relaxation (32 atoms, 32 k-points, 4 steps): 9 s on 16 vCPUs (AMD EPYC).", "r²SCAN single point with band energies (32 atoms, 32 k-points, bands at 65 k-points): 11 s on 16 vCPUs (AMD EPYC).", "r²SCAN single point with band energies (32 atoms, 32 k-points, bands at 15 k-points): 22 s on 4 vCPUs (AMD EPYC).", "Together these used 18 vCPU-minutes."]}}